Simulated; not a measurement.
{"formula": "HoPO4", "space_group": "I4_1/amd", "property": "the electronic and static permittivities, Born charges and optical vibrations at Γ", "method": {"name": "the dielectric response, starting from the crystal as relaxed in r²SCANh", "program": "our DFT code", "run_in": "r²SCANh", "as_run": ["Our DFT code calculated the response to a field and the vibrations at Γ by perturbation theory in r²SCANh, for the relaxed crystal."], "by_quantity": ["birefringence: r²SCANh, of the electrons alone, at long wavelengths; in size", "refractive index: r²SCANh, of the electrons alone, at long wavelengths"], "in_general": "Perturbation theory gives the electronic permittivity and, except in most magnets, the Born charges. Where it can't take the ground state's functional, another stands in. Harmonic vibrations give the ions' part. Against measurements, r²SCAN's electronic permittivity was typically 5% off (HSE06's 2%), at worst 31% high or 66% low, and the top frequency 3%. Across 120 crystals, r²SCAN's static permittivity was typically 4% off below 20, and 21% above. Our DFT code gives the electrons' response and force constants. A repeat uses VASP. Our own scripts take slopes where runs give only forces or Berry phases, impose symmetry and sum rules, find the modes, and apply Gonze and Lee's formulas.", "caveats": ["Our PAW files hold the 4f electrons of Ho in the core, as those of a trivalent ion, so its 4f moments and levels are left out unless a method treats that shell by name."]}, "notes": ["Our DFT code calculated the response to a field and the vibrations at Γ by perturbation theory in r²SCANh, for the relaxed crystal."], "values": {"electronic_permittivity": 3.04, "static_permittivity": 8.2, "refractive_index": 1.743, "birefringence": 0.092, "lowest_optical_vibration_at_Γ_in_cm⁻¹": 120, "highest_vibration_at_Γ_without_the_longitudinal_shift_in_cm⁻¹": 1080, "highest_vibration_at_Γ_with_the_longitudinal_shift_in_cm⁻¹": 1208}, "structure": {"origin_choice": 2, "cell": {"a": 6.847, "c": 5.983}, "sites": [["Ho", "4a", 0, 0.75, 0.125], ["P", "4b", 0, 0.25, 0.375], ["O", "16h", 0, 0.0748, 0.2148]], "relaxed_in": "r²SCANh", "starting_structure": "a measured one from the Crystallography Open Database"}, "notes_on_the_results": {"notes": ["Electronic permittivity ε∞, with the ions held: 2.93 in the plane of a and b and 3.25 along c, with a mean of 3.04. Well below the gap and above the vibrations, the mean gives a refractive index of 1.743, and the birefringence is 0.092, with the higher index for a field along c.", "Born charges in e, as means over directions: Ho +3.91, P +3.73 (principal values +3.41, +3.41 and +4.38), O −1.91 (principal values −2.88, −1.79 and −1.06).", "Static permittivity, with the ions free and the cell held: 7.86 in the plane of a and b and 8.95 along c, with a mean of 8.22. Of the 5.19 that the ions add to the mean, 2.47 comes from the vibration at 204 cm⁻¹ (kinetic energy 49% O, 35% Ho and 17% P), 1.52 from that at 272 cm⁻¹ (54% O, 35% Ho and 10% P) and 0.50 from that at 1008 cm⁻¹ (59% O and 41% P). The polar vibrations' mean frequency, weighted by what each adds and taken over inverse squares, is 250 cm⁻¹.", "Optical vibrations at Γ, without the longitudinal shift, run from 120 to 1080 cm⁻¹, and number 33. The lowest one's kinetic energy is 100% O, and the highest one's 60% O and 40% P. With the field that a long polar wave brings, the highest frequency in any direction is 1208 cm⁻¹, and that vibration's kinetic energy is 53% O and 47% P."]}, "run_times": {"this_calculation": ["Our DFT code, r²SCANh DFPT Γ-point phonons with their ground state (12 atoms, 4×4×4 k-mesh): 5.0 min on 16 vCPUs (AMD EPYC).", "Our DFT code, r²SCANh single point (12 atoms, 3×3×3 k-mesh): 19 s on 16 vCPUs (Intel Xeon).", "Our DFT code, r²SCANh DFPT permittivity and Born charges with their ground state (12 atoms, 3×3×3 k-mesh): 77 s on 16 vCPUs (AMD EPYC).", "Together these used 1.8 vCPU-hours."]}}